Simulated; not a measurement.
{"formula": "AlHCl4", "space_group": "C2/c", "property": "effective masses", "method": {"name": "r²SCAN+rVV10 without spin–orbit coupling or phonons, as the bare bands' conductivity masses, averaged over each edge's carriers at 300 K", "program": "The DFT code and BoltzTraP2 26.3.1", "known_error": "We have no test on bands as narrow as its holes', whose masses depend strongly on the functional, and whose real carriers often hop as small polarons, while in our tests the electrons' masses of 12 semiconductors were 8% off HSE06's."}, "notes": ["A carrier's mass is the harmonic mean over directions.", "The distance to the next band is the least at one k-point, among the states within 0.1 eV of the edge.", "Coordinates of k are in the reciprocal axes of the conventional cell.", "The remaining notes are on the crystal's structure and ground state.", "The gap of a halide in r²SCAN+rVV10 is typically 25 to 35% too narrow, by our tests."], "values": {"electron_mass_mₑ": 1.9, "electron_masses_by_direction_mₑ": {"along [101]": 0.87, "at 4° from [10−1]": 3.3, "along b": 7.7}, "electron_mass_within_layers_mₑ": 1.4, "electron_density_of_states_mass_mₑ": 2.4, "effective_density_of_conduction_states_at_300_K_per_cm3": 9.3e+19, "conduction_bottom_at": "Γ", "distance_to_the_next_conduction_band_eV": 0.14, "hole_mass_mₑ": 4.5, "hole_masses_by_direction_mₑ": {"at 11° from the normal to the bc plane": 2.5, "at 11° from c": 4.4, "along b": 29}, "hole_mass_within_layers_mₑ": 3.2, "hole_density_of_states_mass_mₑ": 6.7, "effective_density_of_valence_states_at_300_K_per_cm3": 4.4e+20, "valence_top_at": "near k = (0, 0.53, 0)", "distance_to_the_next_valence_band_eV": 0.0}, "structure": {"cell": {"a": 5.587, "b": 16.635, "c": 5.945, "beta": 94.29}, "sites": [["Al", "4e", 0, 0.0522, 0.25], ["H", "4e", 0, 0.6446, 0.25], ["Cl", "8f", 0.2291, 0.0484, 0.5875], ["Cl", "8f", 0.2481, 0.1515, 0.1196]], "relaxed_in": "r²SCAN+rVV10", "starting_structure": "a calculated one from the Alexandria database"}, "ground_state": {"method": "r²SCAN+rVV10", "program": "dft", "energy_above_hull_meV_per_atom": 61, "magnetic_order": "none"}, "notes_on_the_results": {"notes": ["The valence band comes within 0.02 eV of its top at Γ too."]}, "run_times": {"this_property": ["r²SCAN+rVV10 single point with band energies, 5 runs (12 atoms, 36 k-points): from 4 s (bands at 257 k-points) to 11 s (bands at 320 k-points) on 16 vCPUs, summing to 41 s.", "r²SCAN+rVV10 single point with band energies (12 atoms, 36 k-points, bands at 1 k-point): 9 s on 4 vCPUs (Intel Xeon).", "BoltzTraP2, band interpolation and Boltzmann transport (12 atoms, 8 bands, 587 irreducible k-points): 9 s on 4 vCPUs (AMD EPYC).", "Together these used 12 vCPU-minutes."]}}